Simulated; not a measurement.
{"formula": "Ba3Ga2Si3", "space_group": "Cmcm", "property": "orbital make-up of the electronic states", "method": {"name": "r²SCAN, with Löwdin's projections of the states", "program": "our DFT code", "known_error": "In our tests on 61 crystals, our DFT code and VASP agreed within 0.05 eV on a centre and 1 point on a share nine times in ten, but another choice of orbitals often changes a share by 10 to 60% of itself, and typically moves a centre by 0.1 eV, or by 0.3 for an early metal's d and 0.7 for a metal's p."}, "notes": ["Our DFT code projects the states on free atoms' orbitals, made orthogonal by Löwdin's method, and our own script averages over energy, so counts and shares are approximate.", "A shell's centre is the mean energy of the middle 80% of its filled states, over all its element's atoms, and its marks are the means around their 10% and 90% points. Its count includes its share of the bonds, so a formally empty shell has one too.", "Energies are from the Fermi level, and states are counted down to −17 eV. A shell may have gaps between its marks, so its centre is a mean and needn't be a level. Weight in a distant band can pull a mark far out, and the centre too.", "Densities of states are of both spins, and are converged to about 5%, except beside narrow peaks and in dips. Those at the Fermi level are averaged over about 0.1 eV, so beside a steep edge they take in its tail.", "The rest of the states lies in shells that aren't named, such as most elements' outer s, or in no orbital, as between the atoms. Most metals' empty p shells aren't projected on, so their neighbours' counts and shares take in part of that weight.", "The empty d shell of Ba is projected on for the shares, and not for the counts.", "The d shell of Ba is wide enough to take in part of the neighbours' states, so its weight at the Fermi level can be too high.", "These states are calculated without spin–orbit coupling, which would split Ba 5p."], "structure": {"cell": {"a": 4.314, "b": 12.512, "c": 16.48}, "sites": [["Ba", "4c", 0, 0.0072, 0.25], ["Ba", "8f", 0, 0.333, 0.0943], ["Ga", "8f", 0, 0.3799, 0.6168], ["Si", "4c", 0, 0.7219, 0.25], ["Si", "8f", 0, 0.0644, 0.0521]], "relaxed_in": "r²SCAN", "starting_structure": "a calculated one from the Alexandria database"}, "values": {"filled_shells": {"Ba 5p": {"electrons_per_atom": 6.0, "centre_eV": -13.81, "lower_mark_eV": -14.2, "upper_mark_eV": -13.1}, "Ga 4s": {"electrons_per_atom": 1.2, "centre_eV": -6.86, "lower_mark_eV": -9.6, "upper_mark_eV": -3.2}, "Ga 4p": {"electrons_per_atom": 2.7, "centre_eV": -2.84, "lower_mark_eV": -9.3, "upper_mark_eV": -0.4}, "Si 3p": {"electrons_per_atom": 3.3, "centre_eV": -2.63, "lower_mark_eV": -7.1, "upper_mark_eV": -0.8}}, "states_at_the_fermi_level_per_eV_per_atom": 0.49, "mean_states_per_eV_per_atom_in_ranges_from_the_fermi_level": {"−1.5 to 0 eV": 0.49, "−0.3 to 0 eV": 0.52, "0 to 0.3 eV": 0.42, "0 to 1.5 eV": 0.5}, "shares_at_the_fermi_level_percent": {"Ba 5d": 44, "Si 3p": 30, "Ga 4p": 16, "Ga 4s": 2, "the rest": 8}, "states_at_the_fermi_level_per_eV_per_atom_of_its_element": {"Ba 5d": 0.57, "Ga 4s": 0.039, "Ga 4p": 0.31, "Si 3p": 0.39}}, "ground_state": {"method": "r²SCAN", "program": "our DFT code", "energy_above_hull_meV_per_atom": 98, "magnetic_order": "none"}, "notes_on_the_results": {"notes": ["Within 1.5 eV of the Fermi level the density of states, per eV and atom and averaged over about 0.1 eV, is highest (0.64) at +0.80 eV. It stays above half of that from −0.72 to +1.03 eV. Within 1.5 eV of the Fermi level it is lowest (0.27) at −0.75 eV."]}, "run_times": {"this_property": ["Our DFT code, r²SCAN single point with density of states, 2 runs (16 atoms, 243 k-points, 1,024-point k-mesh for the density of states): 1.8 to 2.2 min each on 16 vCPUs (Intel Xeon).", "Of these, the runs added for the analysis of the shells (methods run: r²SCAN) used 29 vCPU-minutes.", "Of these, the runs added for the analysis of the Fermi level (methods run: r²SCAN) used 35 vCPU-minutes.", "A calculation may also rest on runs that weren't added for it."]}}